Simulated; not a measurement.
{"formula": "Ta2O5", "space_group": "C2/m", "property": "dielectric response", "method": {"name": "r²SCAN perturbation theory, at 0 K", "program": "dft", "known_error": "In our tests against measurements, in r²SCAN, electronic permittivities under 5, in transition metals' compounds, were typically 10% off (4 crystals), and static ones from 20 to 40 were 16% off (20, mostly measured at room temperature)."}, "notes": ["The indices and the reflectance, at normal incidence, hold well below the gap and above the vibrations, and the polarisability is by Clausius and Mossotti's relation. A single permittivity is a mean over directions, and the single index and the reflectance follow from the mean electronic permittivity. The principal indices are listed lowest first, and the birefringence is their spread.", "Tensors have x along a and y in the plane of a and b, and a Born tensor is that of the atom at its site's listed position, with a row for each direction of the field. An element's sites are numbered in the structure's order.", "The listed frequencies are harmonic, at Γ and transverse, with each degenerate set given once. Stability away from Γ wasn't calculated.", "The values leave out spin–orbit coupling.", "The remaining notes are on the crystal's structure and ground state.", "The gap in r²SCAN is typically 20 to 30% too narrow, by our tests."], "caution": "Some of these results are doubtful; see the notes after them.", "values": {"static_permittivity": 37.3, "electronic_permittivity": 4.7, "ionic_permittivity": 32.6, "refractive_index": 2.17, "principal_refractive_indices": [2.066, 2.08, 2.344], "birefringence": 0.278, "reflectance_below_the_gap": 0.136, "electronic_polarisability_Å3_per_formula_unit": 12.7, "static_permittivity_tensor": [[26.9, 0, 5.4], [0, 37.9, 0], [5.4, 0, 47.3]], "electronic_permittivity_tensor": [[4.33, 0, 0.08], [0, 4.27, 0], [0.08, 0, 5.49]], "born_charges_e": [{"site": "Ta", "mean": 7.51, "tensor": [[6.89, 0, 0.16], [0, 6.67, 0], [0.19, 0, 8.96]]}, {"site": "O1", "mean": -2.83, "tensor": [[-6.39, 0, -0.39], [0, -0.79, 0], [-0.38, 0, -1.31]]}, {"site": "O2", "mean": -3.14, "tensor": [[-1.23, 0, -0.09], [0, -1.24, 0], [-0.03, 0, -6.94]]}, {"site": "O3", "mean": -2.96, "tensor": [[-2.47, 0, 0.12], [0, -5.03, 0], [0.03, 0, -1.37]]}], "infrared_active_frequencies_cm-1": [112, 184, 216, 217, 323, 372, 527, 595, 861], "permittivity_that_each_adds": [6.65, 7.41, 2.97, 10.0, 0.12, 1.6, 1.58, 1.94, 0.37], "other_optical_frequencies_cm-1": [63, 108, 191, 221, 275, 288, 499, 571, 679], "highest_polar_longitudinal_frequency_cm-1": 1008}, "measured": ["Measured on Ta2O5 (phase not stated): electronic permittivity 4.84 (refractive index squared).", "Measured on Ta2O5 (phase not stated): electronic permittivity 4.84 (from refractive index squared).", "Measured on Ta2O5 (phase not stated): refractive index 2.24 (single crystal, at 514.5 nm).", "Measured on Ta2O5 (phase not stated): refractive index 2.27 (at 488 nm).", "Measured on Ta2O5 (phase not stated): refractive index 2.28 (at 400 nm).", "Measured on Ta2O5 (phase not stated): static permittivity 25 (298 K, approximate).", "Measured on Ta2O5 (phase not stated): static permittivity 26 (approximate).", "Measured on Ta2O5 (phase not stated): static permittivity 27 (293 K)."], "structure": {"cell": {"a": 12.996, "b": 3.836, "c": 3.879, "beta": 90.36}, "sites": [["Ta", "4i", 0.1459, 0, 0.0296], ["O", "2a", 0, 0, 0], ["O", "4i", 0.1491, 0, 0.5081], ["O", "4i", 0.3148, 0, 0.9983]], "relaxed_in": "r²SCAN", "starting_structure": "a calculated one from the Open Quantum Materials Database"}, "ground_state": {"method": "r²SCAN", "program": "dft", "energy_above_hull_meV_per_atom": 14, "magnetic_order": "none"}, "notes_on_the_results": {"notes": ["The k-mesh may be coarse for the vibrations. It wasn't refined further, since a small error in their forces would change the static permittivity by under 4%.", "Of the 32.6 that the ions add to the mean permittivity, 10.0 comes from the vibration at 217 cm⁻¹ (kinetic energy 84% O and 16% Ta), 7.41 from that at 184 cm⁻¹ (86% O and 14% Ta) and 6.65 from that at 112 cm⁻¹ (97% O). The polar vibrations' mean frequency, weighted by what each adds and taken over inverse squares, is 176 cm⁻¹.", "The lowest optical vibration's kinetic energy is 97% Ta, and the highest one's 99% O.", "The structure's symmetry forbids piezoelectricity.", "The remaining notes are on the crystal's structure and ground state.", "The crystal lies 14 meV per atom above another structure of this formula, one built by analogy with a form of Nb₂O₅, in space group C2/c."]}, "run_times": {"this_property": ["r²SCAN DFPT Γ-point phonons, permittivity and Born charges with their ground state (7 atoms, 100 k-points, further k-points of its own for the field's response): 16 s on 16 vCPUs (AMD EPYC)."]}}